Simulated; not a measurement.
{"formula": "Cs3SrAg2(SCN)7", "space_group": "I-42m", "property": "elastic stiffness", "method": {"name": "r²SCAN, from the stresses under small strains with the atoms relaxed, at 0 K", "program": "dft", "known_error": "In our tests of r²SCAN on semiconductors and insulators without moments, the bulk modulus was typically 6% from the measured one (167 crystals), and the shear modulus 4%, mostly too high (57)."}, "notes": ["The remaining notes are on the crystal's structure and ground state.", "r²SCAN puts Cu's and Ag's filled d levels too high, so such a compound's gap is typically 0.6 to 1.1 eV too narrow, and can close."], "caution": "Some of these results are doubtful; see the notes after them.", "values": {"bulk_modulus_GPa": null, "shear_modulus_GPa": null, "young_modulus_GPa": null, "poisson_ratio": null, "elastically_stable": null, "elastic_constants_GPa": null, "density_g_per_cm3": 2.96}, "structure": {"cell": {"a": 11.103, "c": 20.2}, "sites": [["Cs", "4c", 0, 0.5, 0], ["Cs", "8i", 0.2353, 0.2353, 0.2053], ["Ag", "8i", 0.1556, 0.1556, 0.9069], ["Sr", "4e", 0, 0, 0.4038], ["C", "4e", 0, 0, 0.2095], ["C", "8i", 0.2029, 0.2029, 0.5084], ["C", "16j", 0.0627, 0.3131, 0.3538], ["N", "4e", 0, 0, 0.2674], ["N", "8i", 0.1305, 0.1305, 0.4948], ["N", "16j", 0.0044, 0.2324, 0.6394], ["S", "4e", 0, 0, 0.1277], ["S", "8i", 0.1954, 0.1954, 0.0286], ["S", "16j", 0.0737, 0.3438, 0.8447]], "relaxed_in": "r²SCAN", "starting_structure": "a calculated one from the Open Quantum Materials Database"}, "ground_state": {"method": "r²SCAN", "program": "dft", "energy_above_hull_meV_per_atom": 138, "magnetic_order": "none"}, "notes_on_the_results": {"notes": ["A strain of about 1% moves atoms by up to 0.58 Å, too far for the stresses to be taken as linear in it, so there are no reliable elastic constants. The crystal is very soft along that motion, or unstable. Atoms of the site Cs1, counting that element's sites in the structure's order, move furthest, one of them roughly along b, under the strain ε₂ = +1%, ε₅ = −1.5% (x along a and y in the plane of a and b).", "A linear fit to the stresses all the same gives, in GPa, C₁₁ = 21.2, C₁₂ = 12.5, C₁₃ = 9.2, C₃₃ = 28.0, C₄₄ = −3.8, C₆₆ = 10.9 (atoms relaxed under strains of about 1%, x along a and y in the plane of a and b). By those the crystal would be mechanically unstable, but such a fit can't show that it is. These numbers may be far off, and don't count as results."]}, "run_times": {"this_property": ["r²SCAN relaxation in a fixed cell for the elastic constants, 4 runs (54 atoms, 16 k-points): from 89 s to 3.3 min (both of those: 9 steps) on 16 vCPUs, summing to 9.1 min."]}}